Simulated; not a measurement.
{"material": "amorphous Ta₇₃Ni₂₇", "nominal_atomic_percent": {"Ni": 27.0, "Ta": 73.0}, "how_its_cells_were_made": "The learned potential PET-MAD-S 1.6 cooled 6 melts of about 100 atoms (starting temperature 2500 to 2800 K) at 19 to 22 K/ps, with its pressure corrected to DFT's, to 45% of their starting temperature, and then to 300 K in a few ps. VASP, in r²SCAN at one k-point, without spin, then relaxed each glass's atoms and volume at 0 K. So fast a quench leaves more disorder than a real glass has, and the composition may really crystallise or unmix.", "cell": "Number 2 of 6. One cell's values scatter about the glass's.", "atoms_in_the_cell": {"Ni": 27, "Ta": 74}, "structure": {"method": "A learned potential's quench, relaxed in r²SCAN by VASP.", "cubic_cell_side_angstrom": 11.817, "positions_angstrom": {"Ni": [[1.84, 8.94, 10.57], [8.59, 1.23, 1.47], [10.24, 4.25, 9.42], [6.0, 11.73, 0.93], [9.59, 3.9, 4.44], [7.33, 7.65, 0.7], [9.19, 2.08, 9.32], [8.83, 10.74, 0.33], [7.12, 3.12, 4.8], [3.28, 6.63, 1.79], [6.72, 1.5, 2.92], [1.97, 1.95, 7.01], [2.54, 3.78, 10.65], [1.05, 2.16, 11.72], [4.41, 1.31, 7.59], [11.77, 9.49, 2.81], [11.04, 7.59, 7.33], [8.3, 6.25, 2.47], [6.85, 5.9, 7.5], [10.22, 11.38, 2.25], [10.08, 5.7, 6.03], [4.93, 7.27, 11.77], [10.06, 9.93, 7.28], [11.47, 4.33, 7.22], [3.59, 3.55, 7.95], [5.41, 4.96, 4.76], [1.85, 4.05, 6.04]], "Ta": [[0.47, 9.35, 5.68], [5.9, 8.09, 6.69], [11.1, 2.43, 2.43], [5.16, 11.81, 10.01], [4.32, 0.42, 2.84], [9.04, 1.24, 4.28], [9.31, 6.12, 11.3], [2.97, 0.02, 5.62], [7.58, 10.55, 5.91], [2.73, 10.61, 8.52], [0.5, 11.74, 7.43], [10.06, 11.35, 9.52], [11.59, 2.18, 8.97], [1.03, 11.62, 10.5], [7.7, 5.67, 5.1], [9.43, 8.58, 1.73], [4.2, 4.61, 0.41], [3.43, 1.77, 0.51], [7.09, 1.12, 8.03], [8.94, 3.35, 6.9], [5.16, 9.04, 1.95], [5.99, 3.65, 7.17], [7.47, 4.06, 9.47], [3.16, 8.92, 6.24], [7.4, 9.99, 8.74], [0.05, 4.4, 11.26], [10.52, 5.27, 1.89], [7.78, 0.71, 10.76], [7.53, 10.91, 2.8], [4.6, 8.81, 9.51], [8.09, 3.64, 2.52], [2.25, 8.82, 1.21], [6.58, 9.68, 11.4], [0.14, 4.61, 4.21], [10.27, 7.17, 4.13], [0.1, 9.39, 8.89], [4.29, 7.52, 4.2], [9.69, 0.52, 6.9], [1.62, 4.82, 8.56], [6.92, 7.26, 9.77], [9.18, 3.32, 11.69], [8.72, 8.05, 6.49], [4.86, 3.26, 2.81], [4.59, 5.62, 9.36], [7.36, 8.29, 3.89], [2.5, 10.07, 3.57], [6.29, 2.39, 0.55], [5.75, 6.14, 2.44], [9.78, 9.97, 4.41], [5.17, 10.13, 4.56], [10.65, 0.98, 0.02], [11.34, 10.03, 0.15], [1.17, 7.23, 3.36], [9.18, 6.08, 8.35], [6.81, 5.16, 0.13], [2.37, 7.46, 8.37], [9.44, 8.63, 10.31], [5.09, 2.81, 9.91], [11.67, 6.78, 9.67], [3.99, 2.78, 5.45], [11.81, 0.05, 4.24], [1.07, 6.53, 6.05], [11.52, 2.3, 5.76], [3.89, 5.83, 6.61], [2.96, 5.07, 3.9], [3.57, 10.72, 0.06], [1.59, 4.43, 1.64], [5.18, 10.79, 7.28], [2.42, 6.51, 11.04], [1.26, 11.8, 1.65], [2.59, 1.63, 9.38], [0.03, 7.28, 0.69], [1.97, 2.15, 3.64], [6.02, 0.89, 5.25]]}}, "density": {"method": "The volume that VASP's r²SCAN gave after the learned potential's quench.", "known_error": "Against 31 measured amorphous metals it was 3% high on average, and its root-mean-square error in a change was 9%.", "g_per_cm3": 15.1}, "resistivity": {"method": "Calculated by the Kubo–Greenwood formula, in r²SCAN without spin, by our plane-wave PAW DFT code, at 500 eV on a shifted 3×3×3 mesh. The formula's delta function is broadened to a half-width of 0.1 eV at 1/e of its height. The conductivity is averaged over the axes. The structure is VASP's relaxed one, with no thermal motion, so the temperature enters only by the Fermi function. Spin–orbit coupling, localisation beyond the cell, and a real sample's impurities, voids and surfaces are left out.", "known_error": "It narrowly missed our bar on 93 measured amorphous metals with under 40% of Mn, Fe and Co. It was about 10% low on average, and the root-mean-square error of the logarithm was 26% (32% among films), against 53% for one constant. By a split made afterwards, the 71 that are based on transition metals give 21% against 28%, with 83% of clearly different pairs in the right order, where our bar is 85%. All ten that measure over 300 µΩ cm came out at 0.4 to 0.7 of that. Only one of the 93 held nitrogen, and none was a boride or phosphide of an early transition metal.", "cautions": ["Some of these results are doubtful; see the notes after them."], "at_300_k_microohm_cm": 152.0, "at_other_broadenings_microohm_cm": {"0.05 eV": 152.0, "0.2 eV": 144.0, "0.4 eV": 138.0}, "notes_on_the_results": {"cautions": ["In this cell, the program found no broadening at which the conductivity is level at 300 K.", "Among the checked alloys that were calculated at 100 to 200 µΩ cm, one constant did as well as this method (22%), so a small difference from another such alloy may not be real."]}}, "density_of_states": {"method": "Our sums over the same levels, in r²SCAN without spin, by our plane-wave PAW DFT code, each broadened by exp(−x²/s²) with s = 0.15 eV, and counting both spins.", "known_error": "It wasn't checked against measurements. A measured Sommerfeld coefficient is larger than the bare one, by the electrons' coupling to vibrations and spins.", "at_the_fermi_level_per_ev_and_atom": 0.86}, "run_times": ["r²SCAN ground state and Kubo–Greenwood sums in our DFT code (101 atoms): 408 s on 16 vCPUs (AMD EPYC)."]}